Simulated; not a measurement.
{"material": "amorphous SiO₂/largely crystalline HfO₂ with an oxide layer of 50% Be and 50% V, at 10.9×10¹⁴ cations/cm²", "family": "thinner and thicker dipole layers between amorphous silica and largely crystalline hafnia", "design": {"dopant": "V", "codopant": "Be", "share": 50, "cations": 12}, "added_cations_1e14_per_cm2": {"Be": 5.44, "V": 5.44}, "method": "Learned potentials made this structure. NEP89 quenched the two films, and PET-MAD relaxed them, and then, with every mass set to 25 u, melted the middle of the stack at 5000 K, held it at 3200 K for 4.5 ps, cooled it to 1400 K in 9 ps and then to 100 K, and relaxed it. r²SCAN at 500 eV (PAW, Γ point, dipole correction) then relaxed it for up to 12 steps, towards 0.12 eV/Å. Atoms tagged 0 stayed where the potentials put them, and those tagged 2 moved as one body. The undoped stacks' and crystalline oxides' values were calculated beforehand in the DFT code, with the same PAW files. A threshold shift is the vacuum step of a blank, which is the same stack with a layer of HfO₂, less this stack's. The blank's layer has as many cations as this one. What HSE06 adds to the blank is taken from a blank with eight. No cell was tested for whether bonds still join the silica to the hafnia.", "check_against_measurements": "At this dose the method failed its check. With La, Al and Y, mean shifts from the blank were 0.37 V off, where predicting no shift gives 0.29, though the three came out in the measured order. From the stack with no layer, which wasn't the check's zero, they were 0.20 V off. The measured values were interpolated or scaled from other doses, and the other elements and quantities are unchecked at this one. No measured shift was compared for Be. No measured shift was compared for V.", "limits": "There is no silicon channel, gate metal or fixed charge, and the layer was put at the interface by hand. The potentials have no explicit long-range electrostatics. PET-MAD's energies favour large dipoles more than r²SCAN's do, so it probably exaggerates differences between layers. The slab's free faces can set its gap. The melt's height is fixed by an assumed volume for each oxide, which the added thickness mostly repeats.", "note": "This is one small glass. Its step scatters from glass to glass by 0.6 to 1.2 V, depending on the layer, so only the mean of many is a prediction. A state's shares are as the DFT code divides it among the atoms, and another division would give other shares.", "zero_of_the_shifts": "The blank only adds HfO₂ to HfO₂, which should shift nothing, yet its vacuum step lies 0.41 ± 0.05 V from that of the stack with no layer, for an unknown cause. So the zero of these shifts is unsure by about that much, and those from the blank were mostly more negative than the measured ones. This layer's mean shift is negative from the blank and positive from the stack with no layer, so the calculation doesn't show which way it moves a threshold.", "threshold_shift_of_all_cells_V": {"mean": -0.042, "standard_error": 0.078, "cells": 124, "mean_from_the_stack_with_no_layer": 0.357}, "r2SCAN": {"vacuum_step_hafnia_less_silica_eV": -1.026, "slab_gap_eV": 2.441, "highest_filled_state_shares": {"O": 0.93, "Si": 0.04, "Hf": 0.0, "Be": 0.02, "V": 0.0}, "lowest_empty_state_shares": {"O": 0.25, "Si": 0.0, "Hf": 0.01, "Be": 0.02, "V": 0.72}, "threshold_shift_V": 0.465, "largest_force_left_eV_per_angstrom": 0.045, "dopants": {"Be": {"effective_coordination_number": 3.2, "oxygen_bond_angstrom": 1.573, "share_of_its_oxygens_on_Si": 0.4, "share_of_its_oxygens_on_Hf": 0.47}, "V": {"effective_coordination_number": 3.9, "oxygen_bond_angstrom": 1.726, "share_of_its_oxygens_on_Si": 0.09, "share_of_its_oxygens_on_Hf": 0.55}}, "Si_O_Si_bridges": 42, "oxygens_on_one_Si": 12, "O_O_bonds": 0}, "structure_from_the_learned_potentials": {"cell_angstrom": [10.5, 10.5, 30.0], "elements": "O O Si Si Si O O O Si O O Si O O Si O Si O Si Si O O O O O Si O Si O O O O Si O Si Si O O Si O O O O Si O O O O O O Si O O Si O O O O O O Si O Si O Si Si O O O Si Si O O O O O O O Hf O O Hf O Hf O Hf Hf O Hf O Hf Hf O O Hf O O O Hf O O O O O O Hf O O Hf O O Hf O O Hf O Hf O Hf O Hf Hf Hf O Hf O Hf O O O Hf O O O O O O O O O Hf O O Hf O Be V O V Be O Be V O V V O Be O O O V O Be Be O O O O O O O O O O O O", "tags": "111000111001100110111010000111100000001000100111101011110011111010111000221111211121221112211211222122211221112111112111122122111212121122111112111111111111111111111111111111111", "positions_angstrom": [[4.009, 0.614, 10.296], [9.056, 2.225, 9.993], [0.102, 6.049, 10.712], [5.177, 0.056, 6.891], [10.236, 8.836, 7.276], [8.065, 0.122, 8.59], [3.915, 5.539, 12.286], [1.872, 2.036, 10.467], [7.412, 1.719, 12.653], [1.141, 4.42, 7.67], [4.697, 5.555, 5.71], [9.263, 3.413, 11.127], [4.038, 1.265, 15.052], [2.021, 5.082, 5.305], [1.091, 3.98, 6.104], [0.123, 3.223, 11.932], [2.79, 8.958, 11.651], [6.965, 6.523, 6.853], [8.397, 0.711, 10.101], [4.565, 4.071, 9.208], [0.94, 6.267, 9.312], [5.476, 10.496, 8.454], [7.936, 7.028, 9.183], [4.266, 1.364, 6.491], [8.49, 2.088, 6.861], [3.159, 6.142, 5.836], [2.283, 10.496, 5.52], [4.948, 9.823, 9.855], [9.359, 4.951, 10.585], [3.228, 4.965, 9.486], [5.747, 6.441, 10.525], [9.384, 10.019, 6.48], [2.674, 8.983, 6.034], [4.204, 9.258, 6.611], [2.622, 1.268, 6.504], [8.585, 3.684, 6.517], [8.774, 4.814, 7.697], [2.877, 6.382, 7.423], [2.982, 1.532, 9.421], [6.706, 0.15, 6.284], [2.934, 7.616, 5.152], [1.292, 8.655, 6.865], [8.973, 0.157, 16.269], [8.154, 0.487, 7.012], [1.854, 2.555, 5.925], [9.339, 10.156, 10.93], [3.887, 8.716, 10.437], [2.428, 2.411, 13.122], [5.321, 3.936, 10.643], [9.471, 7.399, 7.084], [5.317, 5.262, 11.573], [7.084, 4.106, 5.926], [6.344, 9.017, 10.189], [5.498, 1.886, 15.027], [7.194, 0.925, 11.232], [2.698, 7.559, 12.457], [10.009, 3.853, 5.671], [5.543, 4.683, 8.074], [1.417, 9.357, 10.885], [10.044, 7.557, 10.98], [10.413, 9.03, 10.428], [7.673, 7.57, 11.86], [1.316, 2.175, 11.994], [2.164, 1.002, 8.063], [6.943, 7.522, 10.37], [2.068, 5.464, 8.486], [8.092, 3.133, 12.238], [3.948, 2.666, 8.777], [6.067, 1.943, 13.494], [8.352, 6.4, 7.716], [6.032, 5.204, 6.6], [10.206, 9.215, 8.857], [9.439, 3.294, 23.204], [1.933, 10.154, 22.585], [10.21, 1.765, 21.328], [7.529, 1.136, 20.825], [7.884, 9.007, 20.954], [2.983, 8.067, 21.121], [3.376, 8.555, 23.033], [5.766, 6.804, 16.585], [7.83, 4.319, 21.24], [3.594, 6.458, 16.581], [10.018, 8.638, 24.848], [5.99, 3.604, 21.935], [1.964, 1.56, 24.51], [3.145, 1.518, 22.847], [2.322, 0.681, 14.167], [4.969, 5.63, 21.838], [6.025, 3.748, 17.724], [4.193, 3.336, 22.999], [8.751, 1.375, 22.999], [0.69, 0.019, 20.876], [0.244, 8.469, 20.483], [6.875, 4.711, 23.744], [5.999, 0.077, 21.958], [7.04, 0.25, 18.396], [9.83, 6.988, 22.962], [7.277, 7.701, 24.775], [6.001, 6.575, 23.823], [5.272, 9.476, 20.333], [9.944, 10.13, 22.708], [1.569, 3.51, 22.71], [2.045, 8.606, 24.663], [6.777, 2.06, 22.897], [2.338, 10.217, 19.534], [0.69, 6.881, 24.423], [1.787, 6.77, 22.725], [2.204, 1.633, 21.048], [6.432, 7.658, 20.814], [2.279, 2.872, 18.93], [1.956, 4.985, 24.733], [3.653, 1.371, 19.379], [7.861, 2.865, 18.704], [5.161, 2.012, 18.115], [9.126, 8.403, 19.213], [10.245, 6.408, 18.75], [8.784, 5.198, 22.964], [10.357, 3.6, 19.136], [0.987, 3.32, 20.722], [7.805, 8.122, 17.579], [1.242, 6.722, 20.631], [3.088, 5.131, 23.024], [0.576, 3.343, 24.404], [5.501, 3.945, 19.891], [8.446, 8.498, 23.37], [9.96, 1.378, 24.692], [3.699, 8.641, 19.244], [2.506, 4.922, 20.931], [9.535, 0.038, 19.434], [7.444, 10.291, 23.368], [4.135, 5.412, 19.778], [9.98, 5.169, 24.744], [6.427, 0.779, 15.886], [5.461, 8.346, 22.586], [7.468, 6.827, 22.404], [2.059, 10.439, 16.196], [4.006, 6.721, 24.085], [4.372, 10.479, 23.271], [8.019, 6.751, 19.84], [4.331, 4.902, 17.782], [8.76, 4.812, 19.513], [4.749, 1.57, 21.112], [9.401, 6.597, 16.084], [0.752, 10.228, 24.298], [1.589, 6.181, 16.478], [9.953, 0.423, 13.546], [6.791, 6.97, 13.245], [6.42, 5.311, 12.798], [0.045, 5.884, 17.006], [2.482, 6.074, 12.021], [0.295, 10.243, 14.664], [3.262, 9.831, 16.878], [1.015, 2.912, 17.5], [3.122, 10.014, 12.828], [0.14, 10.285, 16.494], [8.11, 1.161, 19.247], [0.319, 1.363, 17.492], [5.719, 0.628, 17.491], [7.514, 7.138, 14.769], [0.6, 0.847, 12.631], [4.309, 10.369, 17.948], [7.406, 6.798, 16.632], [7.592, 5.256, 17.661], [3.932, 6.931, 13.332], [7.872, 0.56, 15.314], [2.033, 2.926, 16.278], [10.314, 5.166, 21.128], [3.389, 8.327, 17.186], [10.342, 4.19, 16.786], [2.564, 6.725, 19.08], [5.819, 3.284, 15.802], [8.392, 0.853, 13.751], [1.138, 5.557, 11.79], [3.716, 6.464, 14.745], [5.343, 7.752, 13.211], [0.013, 8.952, 17.499], [5.142, 7.081, 19.36]]}, "structure_after_r2SCAN": {"cell_angstrom": [10.5, 10.5, 30.0], "elements": "O O Si Si Si O O O Si O O Si O O Si O Si O Si Si O O O O O Si O Si O O O O Si O Si Si O O Si O O O O Si O O O O O O Si O O Si O O O O O O Si O Si O Si Si O O O Si Si O O O O O O O Hf O O Hf O Hf O Hf Hf O Hf O Hf Hf O O Hf O O O Hf O O O O O O Hf O O Hf O O Hf O O Hf O Hf O Hf O Hf Hf Hf O Hf O Hf O O O Hf O O O O O O O O O Hf O O Hf O Be V O V Be O Be V O V V O Be O O O V O Be Be O O O O O O O O O O O O", "tags": "111000111001100110111010000111100000001000100111101011110011111010111000221111211121221112211211222122211221112111112111122122111212121122111112111111111111111111111111111111111", "positions_angstrom": [[4.0, 0.601, 10.288], [9.124, 2.224, 9.966], [0.13, 6.06, 10.706], [5.177, 0.056, 6.891], [10.236, 8.836, 7.276], [8.065, 0.122, 8.59], [3.951, 5.55, 12.238], [1.911, 2.103, 10.434], [7.488, 1.713, 12.599], [1.141, 4.42, 7.67], [4.697, 5.555, 5.71], [9.312, 3.422, 11.095], [4.151, 1.218, 15.007], [2.021, 5.082, 5.305], [1.091, 3.98, 6.104], [0.159, 3.246, 11.924], [2.814, 8.952, 11.63], [6.965, 6.523, 6.853], [8.446, 0.718, 10.078], [4.574, 4.059, 9.201], [0.959, 6.291, 9.306], [5.476, 10.496, 8.454], [7.955, 7.042, 9.174], [4.266, 1.364, 6.491], [8.49, 2.088, 6.861], [3.159, 6.142, 5.836], [2.283, 10.496, 5.52], [4.946, 9.819, 9.844], [9.395, 4.96, 10.559], [3.222, 4.931, 9.474], [5.769, 6.44, 10.493], [9.384, 10.019, 6.48], [2.674, 8.983, 6.034], [4.204, 9.258, 6.611], [2.622, 1.268, 6.504], [8.585, 3.684, 6.517], [8.774, 4.814, 7.697], [2.877, 6.382, 7.423], [3.0, 1.54, 9.405], [6.706, 0.15, 6.284], [2.934, 7.616, 5.152], [1.292, 8.655, 6.865], [9.102, 0.131, 16.181], [8.154, 0.487, 7.012], [1.854, 2.555, 5.925], [9.375, 10.166, 10.926], [3.891, 8.699, 10.403], [2.499, 2.45, 13.083], [5.35, 3.93, 10.626], [9.471, 7.399, 7.084], [5.356, 5.262, 11.544], [7.084, 4.106, 5.926], [6.345, 9.023, 10.184], [5.601, 1.863, 14.958], [7.236, 0.929, 11.186], [2.73, 7.56, 12.451], [10.009, 3.853, 5.671], [5.543, 4.683, 8.074], [1.444, 9.352, 10.867], [10.075, 7.562, 10.983], [10.436, 9.03, 10.424], [7.71, 7.582, 11.813], [1.374, 2.221, 11.965], [2.164, 1.002, 8.063], [6.951, 7.532, 10.345], [2.068, 5.464, 8.486], [8.131, 3.142, 12.188], [3.993, 2.644, 8.756], [6.134, 1.91, 13.42], [8.352, 6.4, 7.716], [6.032, 5.204, 6.6], [10.206, 9.215, 8.857], [9.683, 3.284, 23.067], [2.177, 10.145, 22.448], [10.454, 1.752, 21.19], [7.772, 1.142, 20.688], [8.098, 9.013, 20.823], [3.23, 8.048, 20.985], [3.62, 8.545, 22.896], [5.945, 6.745, 16.491], [8.079, 4.295, 21.108], [3.779, 6.455, 16.501], [10.261, 8.628, 24.711], [6.237, 3.587, 21.808], [2.208, 1.55, 24.373], [3.388, 1.508, 22.71], [2.404, 0.712, 14.12], [5.219, 5.629, 21.706], [6.22, 3.754, 17.603], [4.437, 3.327, 22.862], [8.994, 1.366, 22.862], [0.922, 0.0, 20.746], [0.469, 8.45, 20.363], [7.118, 4.701, 23.607], [6.245, 0.067, 21.822], [7.26, 0.254, 18.276], [10.074, 6.978, 22.825], [7.52, 7.692, 24.638], [6.245, 6.565, 23.686], [5.505, 9.477, 20.197], [10.188, 10.12, 22.571], [1.812, 3.5, 22.573], [2.288, 8.596, 24.526], [7.024, 2.049, 22.767], [2.564, 10.198, 19.421], [0.934, 6.871, 24.286], [2.031, 6.76, 22.588], [2.448, 1.635, 20.911], [6.662, 7.649, 20.685], [2.476, 2.842, 18.767], [2.2, 4.976, 24.596], [3.874, 1.369, 19.258], [8.076, 2.856, 18.568], [5.392, 2.011, 18.032], [9.351, 8.392, 19.091], [10.472, 6.39, 18.614], [9.027, 5.188, 22.827], [10.571, 3.588, 19.015], [1.218, 3.313, 20.588], [7.957, 8.104, 17.506], [1.478, 6.715, 20.491], [3.331, 5.121, 22.887], [0.82, 3.333, 24.267], [5.747, 3.951, 19.764], [8.69, 8.488, 23.233], [10.203, 1.368, 24.554], [3.942, 8.645, 19.111], [2.74, 4.912, 20.791], [9.758, 0.017, 19.322], [7.687, 10.282, 23.23], [4.372, 5.413, 19.662], [10.224, 5.159, 24.608], [6.566, 0.773, 15.799], [5.704, 8.336, 22.449], [7.708, 6.822, 22.27], [2.18, 10.422, 16.143], [4.249, 6.712, 23.948], [4.615, 10.469, 23.134], [8.262, 6.738, 19.732], [4.513, 4.87, 17.686], [8.976, 4.801, 19.381], [4.99, 1.564, 20.991], [9.544, 6.606, 15.963], [0.995, 10.218, 24.16], [1.769, 6.182, 16.378], [10.051, 0.439, 13.486], [6.841, 6.997, 13.204], [6.459, 5.335, 12.771], [0.215, 5.885, 16.863], [2.506, 6.072, 12.037], [0.42, 10.267, 14.586], [3.442, 9.844, 16.762], [1.191, 2.901, 17.374], [3.177, 10.016, 12.789], [0.276, 10.283, 16.42], [8.348, 1.16, 19.109], [0.431, 1.375, 17.392], [5.924, 0.63, 17.39], [7.645, 7.224, 14.675], [0.68, 0.875, 12.564], [4.504, 10.384, 17.819], [7.593, 6.799, 16.527], [7.788, 5.252, 17.556], [4.004, 6.94, 13.271], [8.005, 0.551, 15.227], [2.144, 2.863, 16.096], [10.561, 5.162, 21.0], [3.606, 8.342, 17.044], [10.513, 4.19, 16.688], [2.804, 6.724, 18.936], [5.934, 3.274, 15.697], [8.496, 0.867, 13.682], [1.167, 5.559, 11.779], [3.862, 6.421, 14.669], [5.396, 7.792, 13.154], [0.174, 8.916, 17.392], [5.378, 7.077, 19.228]]}, "run_times": ["melt and quench of 2 cells with the learned potential PET-MAD, 64 runs (177 atoms): 2,160 to 5,797 s each on 4 vCPUs (AMD EPYC, Intel Xeon).", "r²SCAN relaxation, 128 runs (177 atoms): 133 to 955 s each on 16 vCPUs (AMD EPYC, Intel Xeon).", "HSE06 single point, 4 runs (177 atoms): 702 to 1,275 s each on 16 vCPUs (AMD EPYC, Intel Xeon)."]}